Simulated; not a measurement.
{"formula": "MnZnGe", "space_group": "I4/mmm", "property": "magnetic ground state among collinear orders", "method": {"name": "r²SCAN", "program": "dft", "known_error": "On metals of V to Ni other than oxides and halides in our tests, it told rightly whether a magnet has a net moment or is an antiferromagnet in 82 of 96, made strong magnets' net moments 14% too large on average, and gave moments to 13 of 22 that have no magnetic order. Its competing phases and elements may have used any of our builds. Put on one zero, their energies agreed within 0.13 meV per atom in nine of ten, but about one magnetic run in fifty ended in another state."}, "notes": ["The moments are spins alone, and a site's is that within a sphere whose radius is about 0.4 of its atom's shortest bond.", "Plain r²SCAN's moments in the antiferromagnetic metals that we tested were about right where the measured ones are large, but 1 to 2 μB too high where those are about 2 μB or less. Plain r²SCAN also gives moments, small or large, to many metals that have no magnetic order.", "r²SCAN's large moments on Mn made several metals' volumes over 5% too large in our tests."], "caution": "Some of these results are doubtful; see the notes after them.", "structure": {"cell": {"a": 3.9, "c": 12.176}, "sites": [["Mn", "4c", 0, 0.5, 0], ["Zn", "4e", 0, 0, 0.1545], ["Ge", "4e", 0, 0, 0.3598]], "relaxed_in": "r²SCAN", "starting_structure": "a calculated one from the Alexandria database"}, "values": {"magnetic_order": "antiferromagnetic", "kind_of_order_is_decided_in_this_method": true, "net_moment_μB_per_formula_unit": 0.0, "site_moments_μB": {"Mn": [3.29, -3.29], "Ge": [0.09, -0.09, 0.0]}, "list_of_orders": [{"order": "the ground state's order (spins opposed in half of the Mn–Mn pairs at 2.76 Å, half at 3.90 Å and half at 6.09 Å)", "energy_meV_per_magnetic_atom": -41}, {"order": "spins opposed in all of the Mn–Mn pairs at 2.76 Å, none at 3.90 Å and none at 6.09 Å", "energy_meV_per_magnetic_atom": -15.0}, {"order": "spins opposed in none of the Mn–Mn pairs at 2.76 Å, none at 3.90 Å and all at 6.09 Å", "energy_meV_per_magnetic_atom": -2.7}, {"order": "parallel spins", "energy_meV_per_magnetic_atom": 0}]}, "ground_state": {"method": "r²SCAN", "program": "dft", "energy_above_hull_meV_per_atom": 30}, "notes_on_the_results": {"notes": ["By their coarse meshes of k-points, the list's energies can be several meV off.", "Spins are opposed in half of the Mn–Mn pairs at 2.76 Å and in half at 3.90 Å.", "This is the lowest state found from 22 collinear starts. The list's distances and energies, per Mn, are from rougher runs with fewer k-points, on one structure close to the final one. With the two compared states relaxed and with the full k-points, this state lies 33 meV per Mn below parallel spins. The list leaves out further states, from +67 up.", "In its magnetic order, a distortion shifts atoms by up to 0.04 Å, which is averaged out in the structure that is given."]}}